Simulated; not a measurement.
{"formula": "Ti2AlC", "space_group": "P6_3/mmc", "property": "the optical frequencies, with the atoms that move in each", "method": {"name": "lattice dynamics at Γ, starting from the crystal as relaxed in rVV10", "program": "VASP 6.6.1", "run_in": "rVV10", "as_run": ["VASP calculated the vibrations at Γ from displacements in rVV10, for the relaxed crystal."], "in_general": "The harmonic frequencies at the zone centre of the primitive cell are calculated in the ground state's own method and magnetic order, for a metal or an insulator. They leave out the longitudinal shift, anharmonicity and the rest of the zone, so they can't show that a crystal is stable. Against 15 or more crystals' measurements, r²SCAN's and HSE06's highest frequency was typically 2 or 3% off, more if soft. Our DFT code gives the force constants, or VASP the forces on displaced atoms, from which our own scripts take them. The scripts impose the crystal's symmetry and the acoustic sum rule, and find the modes."}, "notes": ["VASP calculated the vibrations at Γ from displacements in rVV10, for the relaxed crystal."], "structure": {"cell": {"a": 3.075, "c": 13.725}, "sites": [["Ti", "4f", "1/3", "2/3", 0.5843], ["Al", "2c", "1/3", "2/3", 0.25], ["C", "2a", 0, 0, 0]], "relaxed_in": "rVV10", "starting_structure": "a calculated one from the Materials Project"}, "values": {"lowest_optical_vibration_at_Γ_in_cm⁻¹": 97, "highest_vibration_at_Γ_without_the_longitudinal_shift_in_cm⁻¹": 627}, "notes_on_the_results": {"notes": ["Optical vibrations at Γ in cm⁻¹, each with the element that has the largest share of its kinetic energy: 97 (×2, 89% Ti), 148 (×2, 93% Al), 149 (90% Ti), 177 (×2, 80% Al), 251 (76% Al), 260 (×2, 93% Ti), 260 (×2, 100% Ti), 319 (80% Al), 352 (100% Ti), 391 (76% Ti), 570 (90% C), 577 (90% C), 627 (×2, 89% C), 627 (×2, 89% C).", "Each element's frequency in cm⁻¹, if one of its atoms moved in every primitive cell, all in step, with the other atoms held, as a root mean square over sites and directions: Ti 262, Al 211 and C 577. That leaves out the forces between an atom and its own copies, the nearest 3.1 Å away, so an atom that moved alone could be far faster. The root mean square of all the frequencies at Γ, with the three acoustic ones as zero, is 359 cm⁻¹."]}, "run_times": {"this_calculation": ["VASP, rVV10 forces in one displaced cell for Γ phonons, 5 runs (8 atoms, 1,024 k-points): 2.3 to 5.6 min each on 16 vCPUs (AMD EPYC), summing to 21 min."]}}